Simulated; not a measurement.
{"material": "amorphous Sb₂₉Ge₁₄Te₅₇", "family": "selector and phase-change alloys", "design": {"base": "Te", "second": "Ge", "second_percent": 14, "third": "Sb", "third_percent": 29, "fourth": null, "fourth_percent": 0}, "nominal_atomic_percent": {"Ge": 14.0, "Sb": 29.0, "Te": 57.0}, "method": "One cell of this glass, which learned potentials quenched from the melt and DFT then relaxed. One cell's values scatter about the glass's. The melts were cooled under a load, which was chosen to bring six trial glasses near their measured densities. So fast a quench leaves more disorder than a real glass has, and the composition may really crystallise or unmix. The cells were relaxed in r²SCAN+rVV10 at one k-point, without spin, first by VASP and then more tightly by our DFT code, which moved this cell's atoms by up to 0.58 Å. The density, the neighbours, the spectrum and HSE06's levels are our DFT code's, of the cells as it left them. The moduli, the formation energy and any dielectric constant are VASP's, of the cells as VASP had left them. A cell counts as relaxed if no force is over 0.15 eV/Å. A learned potential proposes how the ions follow a strain or a field, and directions in which it slides are pinned. That can leave one cell's modulus a fifth too high. The moduli are Voigt's averages, an upper bound. Neighbours are counted within 0.4 Å of the sum of their covalent radii but not across four-membered rings, and their means are over the atoms. The mean bond length averages each kind of bond's median. The formation energy is from the elements' crystals and molecules, whose runs had their own cutoff and k-meshes, with no correction. The electrons' responses are plain r²SCAN's. The spectrum is our DFT code's, of independent electrons on a 2×2×2 mesh, with the empty bands raised by HSE06's shift. Tauc's line is fitted where α is 100,000 to 400,000 per cm. The index is at 1550 nm, from that spectrum alone. The index leaves out the defects' absorption, below the Tauc gap or under 0.25 eV in r²SCAN. From that cut up to the foot of the range of Tauc's fit, or to 0.2 eV above the cut if that is higher, ε₂ is capped by a curve of Tauc's form, (1 − cut/E)², which is scaled to meet the spectrum there, so that ε₂ falls to zero with no step. That shape is a choice. The cut, and the share of ε₂ that the cap keeps, are the whole glass's. A nearly gapless cell's index can be a fifth from the others'. In plain r²SCAN this cell's gap is 0.54 eV at Γ, but 0.47 eV on the spectrum's mesh, so a gap at Γ overstates its band gap.", "check_against_measurements": {"summary": "Against measurements on chalcogenide films and glasses, this method's mean error, and its root-mean-square error in a change, were: density 3% low and 4% (32 cases, and 1 with no value); Young's modulus 14% low and 20% (32 cases); index 7% high and 11% (18 cases); dielectric constant κ 4% high and 24% (8 cases, and 2 with no value); Tauc gap 22% low and 29% (27 cases). Over amorphous materials of all sorts, they were 1% high and 2% for 50 bond lengths, and 1% high and 13% for 53 coordination numbers. Between like materials the Tauc gap did no better than predicting no change. There were too few cases to judge dielectric constant κ. No formation energy or thermal conductivity was compared. The check didn't have the cap on the spectrum, or our DFT code's relaxation, spectra and levels, so the errors with those are untested.", "properties": {"density": {"bar": "met", "least_change_taken_as_resolved": "10%"}, "Young's modulus": {"bar": "missed, with an error in a change of 20%, against a bar of 13% and 44% for predicting no change", "least_change_taken_as_resolved": "22%"}, "refractive index": {"bar": "missed, with an error in a change of 11%, against a bar of 3.5% and 22% for predicting no change", "least_change_taken_as_resolved": "13%"}, "mean bond length": {"bar": "missed, with an error in a change of 2.7% among films, against a bar of 2% and 22% for predicting no change", "least_change_taken_as_resolved": "4%"}, "mean coordination number": {"bar": "missed, with an error in a change of 13% (15% among films), against a bar of 10% and 69% for predicting no change", "least_change_taken_as_resolved": "17%"}}, "failed": {"Tauc gap, between like materials": "an error in a change of 29%, against a bar of 9% and 24% for predicting no change"}}, "atoms_in_the_cell": {"Ge": 14, "Sb": 30, "Te": 58}, "density_g_per_cm3": 5.626, "youngs_modulus_gpa": null, "mean_coordination": 2.686, "mean_bond_length_angstrom": 2.819, "formation_energy_ev_per_atom": 0.014, "refractive_index": 4.498, "tauc_gap_ev": 0.79, "bulk_modulus_gpa": null, "shear_modulus_gpa": null, "hse06_gap_between_levels_at_gamma_ev": 0.774, "failures": ["It gave no response to a field. As VASP had left it, its gap in r²SCAN is under 0.25 eV, which is too narrow for a finite field."], "structure_from_the_learned_potential": {"cubic_cell_side_angstrom": 15.091, "positions_angstrom": {"Ge": [[11.417, 4.817, 9.872], [8.711, 4.191, 7.484], [13.368, 10.067, 12.567], [4.488, 13.835, 0.013], [5.749, 5.074, 13.777], [6.367, 7.984, 4.854], [11.177, 10.959, 0.457], [13.968, 1.09, 8.807], [7.988, 7.134, 1.101], [9.402, 14.119, 1.835], [7.875, 12.55, 10.777], [14.903, 2.38, 3.729], [6.343, 0.623, 8.894], [11.033, 12.455, 13.568]], "Sb": [[2.866, 0.578, 7.58], [1.526, 14.252, 2.245], [7.195, 0.983, 4.358], [13.377, 14.43, 1.041], [1.798, 0.961, 13.213], [1.903, 2.092, 1.972], [8.523, 3.167, 1.114], [11.257, 1.824, 4.181], [13.414, 4.692, 6.573], [10.278, 8.512, 9.431], [4.619, 4.357, 10.883], [14.14, 7.376, 9.532], [7.527, 7.53, 10.232], [3.197, 5.722, 2.385], [9.822, 9.588, 3.99], [12.971, 8.746, 6.283], [7.899, 12.105, 6.948], [1.613, 4.692, 14.51], [1.187, 7.155, 11.656], [3.476, 11.796, 5.534], [7.1, 11.022, 13.748], [10.261, 1.518, 10.946], [1.676, 9.757, 4.443], [6.591, 13.757, 12.891], [11.632, 12.806, 9.18], [3.639, 7.006, 7.801], [0.223, 12.406, 7.716], [4.482, 10.36, 12.673], [0.685, 8.347, 0.266], [9.608, 5.27, 13.027]], "Te": [[8.73, 14.435, 9.075], [1.833, 13.46, 14.591], [9.677, 14.61, 13.685], [9.407, 14.286, 4.665], [14.354, 6.054, 13.706], [7.191, 7.391, 13.244], [0.118, 6.921, 6.343], [4.296, 13.931, 2.749], [11.034, 1.22, 1.38], [0.975, 9.888, 12.52], [12.949, 4.09, 3.331], [3.274, 4.249, 8.358], [8.624, 6.992, 3.918], [13.592, 12.692, 13.357], [1.629, 14.065, 5.585], [10.313, 5.756, 0.68], [4.058, 7.584, 10.498], [5.171, 1.429, 11.074], [4.062, 1.73, 14.662], [4.429, 8.199, 3.121], [4.054, 12.972, 11.726], [1.46, 10.716, 1.821], [6.239, 4.879, 1.394], [1.919, 3.94, 11.774], [1.111, 14.816, 9.677], [11.907, 7.338, 11.459], [13.649, 10.868, 9.581], [9.989, 11.085, 11.582], [8.653, 3.421, 4.203], [3.925, 2.002, 4.152], [0.51, 6.588, 2.602], [14.806, 2.025, 14.823], [10.8, 6.577, 7.447], [14.37, 11.146, 5.251], [7.796, 3.086, 13.364], [8.877, 10.14, 1.327], [2.592, 10.627, 7.967], [12.669, 8.903, 15.026], [4.825, 10.953, 0.338], [4.914, 13.758, 7.956], [12.65, 0.043, 11.047], [0.277, 2.63, 6.3], [11.791, 3.428, 12.438], [12.096, 12.285, 2.461], [7.122, 0.617, 1.412], [6.587, 2.422, 7.099], [13.668, 0.036, 3.852], [7.998, 4.71, 10.108], [3.285, 7.077, 14.345], [6.754, 10.721, 9.24], [3.603, 4.645, 4.959], [10.495, 11.027, 6.997], [14.109, 4.538, 9.409], [6.435, 6.845, 7.194], [10.789, 2.532, 8.206], [6.672, 10.584, 4.761], [12.906, 14.312, 7.134], [12.293, 8.159, 3.61]]}}, "structure_relaxed_by_dft": {"cubic_cell_side_angstrom": 15.273, "positions_angstrom": {"Ge": [[11.517, 4.991, 9.937], [8.717, 4.168, 7.629], [13.59, 10.297, 12.786], [4.637, 14.275, 0.035], [5.677, 5.001, 14.129], [6.5, 8.018, 4.919], [11.305, 11.084, 0.428], [14.181, 1.147, 8.82], [8.002, 7.218, 1.206], [9.604, 14.353, 1.722], [8.095, 12.769, 10.966], [15.096, 2.367, 3.796], [6.501, 0.547, 9.045], [11.139, 12.6, 13.744]], "Sb": [[2.991, 0.546, 7.563], [1.608, 14.562, 2.162], [7.356, 0.866, 4.428], [13.497, 14.67, 1.156], [1.81, 1.074, 13.353], [1.972, 2.203, 1.996], [8.627, 3.216, 1.195], [11.404, 1.753, 4.277], [13.662, 4.715, 6.585], [9.919, 8.461, 8.85], [4.575, 4.202, 11.125], [14.14, 7.776, 9.537], [7.197, 7.466, 10.697], [3.234, 5.826, 2.488], [10.101, 9.555, 3.973], [13.215, 8.674, 6.224], [8.227, 12.006, 7.168], [1.437, 4.892, 14.666], [0.94, 7.5, 11.652], [3.449, 11.793, 5.687], [7.222, 11.233, 14.004], [10.442, 1.589, 11.14], [1.623, 9.848, 4.51], [6.53, 13.856, 12.975], [11.935, 13.184, 9.504], [3.847, 6.836, 7.834], [0.274, 12.603, 7.812], [4.632, 10.338, 13.045], [0.752, 8.551, 0.292], [9.576, 5.394, 13.164]], "Te": [[8.925, 14.619, 9.195], [2.04, 13.663, 14.774], [9.728, 14.734, 13.911], [9.639, 14.452, 4.623], [14.496, 6.297, 13.544], [7.021, 7.372, 13.567], [0.182, 6.9, 6.219], [4.332, 14.218, 2.754], [11.236, 1.309, 1.422], [1.029, 10.108, 12.664], [13.13, 4.088, 3.446], [3.388, 4.171, 8.562], [8.76, 7.017, 3.896], [13.728, 12.871, 13.623], [1.767, 14.15, 5.601], [10.318, 5.884, 0.6], [4.372, 7.676, 10.498], [5.306, 1.412, 11.24], [4.083, 1.762, 14.89], [4.545, 8.299, 3.21], [4.088, 12.857, 11.874], [1.586, 10.808, 1.88], [6.354, 4.906, 1.556], [1.846, 3.867, 12.02], [1.199, 15.107, 9.687], [11.721, 7.956, 11.046], [14.027, 11.324, 9.903], [10.188, 11.257, 11.696], [8.733, 3.344, 4.308], [4.065, 2.056, 4.096], [0.528, 6.61, 2.439], [15.016, 2.073, 15.028], [10.998, 6.557, 7.123], [14.531, 11.238, 5.361], [7.85, 3.16, 13.594], [9.039, 10.245, 1.427], [2.559, 10.796, 8.179], [12.748, 9.013, 15.142], [4.995, 11.111, 0.447], [5.007, 13.895, 8.122], [12.86, 0.125, 11.231], [0.258, 2.546, 6.439], [11.871, 3.683, 12.514], [12.211, 12.474, 2.425], [7.274, 0.661, 1.45], [6.705, 2.328, 7.205], [13.85, 0.007, 3.979], [7.61, 4.723, 10.148], [3.195, 7.189, 14.535], [6.966, 10.893, 9.426], [3.135, 4.585, 5.012], [10.833, 10.824, 7.45], [14.205, 4.86, 9.493], [6.588, 6.668, 7.135], [10.904, 2.636, 8.456], [6.863, 10.615, 5.039], [13.054, 14.488, 7.22], [12.588, 8.3, 3.461]]}}, "structure_as_vasp_had_left_it": {"cubic_cell_side_angstrom": 15.255, "positions_angstrom": {"Ge": [[11.583, 4.815, 10.116], [8.909, 4.219, 7.691], [13.5, 10.126, 12.719], [4.618, 14.186, 0.044], [5.783, 5.064, 13.978], [6.478, 8.108, 4.911], [11.307, 11.032, 0.384], [14.1, 1.09, 8.929], [7.992, 7.201, 1.175], [9.605, 14.325, 1.714], [8.003, 12.703, 10.88], [15.069, 2.409, 3.754], [6.495, 0.654, 9.002], [11.126, 12.516, 13.654]], "Sb": [[2.875, 0.628, 7.612], [1.602, 14.547, 2.206], [7.315, 0.869, 4.383], [13.476, 14.659, 1.044], [1.83, 1.049, 13.359], [2.011, 2.207, 2.009], [8.6, 3.19, 1.198], [11.377, 1.775, 4.214], [13.523, 4.697, 6.602], [10.174, 8.579, 9.34], [4.707, 4.32, 11.048], [14.198, 7.535, 9.592], [7.312, 7.613, 10.506], [3.231, 5.842, 2.513], [9.991, 9.606, 3.976], [13.122, 8.797, 6.315], [8.107, 12.188, 7.033], [1.615, 4.856, 14.679], [1.072, 7.337, 11.681], [3.417, 11.831, 5.679], [7.125, 11.129, 13.907], [10.429, 1.451, 11.256], [1.602, 9.855, 4.525], [6.517, 13.813, 12.932], [11.774, 12.984, 9.26], [3.817, 6.895, 7.798], [0.229, 12.564, 7.82], [4.481, 10.338, 12.95], [0.744, 8.528, 0.311], [9.684, 5.324, 13.216]], "Te": [[8.878, 14.622, 9.207], [1.982, 13.667, 14.764], [9.727, 14.667, 13.854], [9.625, 14.454, 4.585], [14.583, 6.196, 13.643], [7.22, 7.412, 13.43], [0.069, 6.947, 6.373], [4.326, 14.133, 2.771], [11.207, 1.335, 1.353], [0.955, 10.006, 12.592], [13.095, 4.138, 3.444], [3.527, 4.181, 8.477], [8.704, 7.045, 3.902], [13.705, 12.741, 13.498], [1.69, 14.186, 5.637], [10.324, 5.821, 0.717], [4.31, 7.714, 10.457], [5.283, 1.475, 11.181], [4.115, 1.744, 14.875], [4.494, 8.337, 3.243], [4.051, 12.904, 11.808], [1.53, 10.815, 1.888], [6.308, 4.9, 1.446], [2.014, 3.954, 11.98], [1.154, 15.031, 9.757], [11.871, 7.611, 11.39], [13.851, 11.141, 9.757], [10.104, 11.165, 11.627], [8.665, 3.371, 4.24], [4.065, 2.078, 4.169], [0.535, 6.648, 2.526], [15.044, 2.113, 15.045], [10.895, 6.721, 7.418], [14.479, 11.265, 5.338], [7.879, 3.124, 13.533], [9.015, 10.235, 1.342], [2.538, 10.77, 8.154], [12.774, 8.939, 15.161], [4.898, 11.071, 0.39], [4.977, 14.03, 8.022], [12.84, 15.244, 11.191], [0.109, 2.531, 6.408], [11.933, 3.495, 12.642], [12.19, 12.474, 2.358], [7.239, 0.622, 1.426], [6.865, 2.427, 7.163], [13.809, 0.03, 3.88], [7.923, 4.86, 10.184], [3.298, 7.209, 14.616], [6.862, 10.918, 9.276], [3.024, 4.561, 5.04], [10.706, 11.107, 7.099], [14.24, 4.66, 9.511], [6.591, 6.812, 7.156], [10.925, 2.554, 8.53], [6.831, 10.712, 4.876], [13.041, 14.49, 7.194], [12.484, 8.261, 3.599]]}}, "notes_on_the_results": {"why_null": "Values of youngs_modulus_gpa, bulk_modulus_gpa and shear_modulus_gpa that aren't known to be sound are left out."}, "run_times": ["melt and quench on a learned NEP in LAMMPS, and an anneal on PET-MAD-S 1.6, 6 runs (98 to 102 atoms): 1,536 to 1,725 s each on 4 vCPUs (AMD EPYC).", "r²SCAN+rVV10 relaxation in our DFT code, 6 runs (98 to 102 atoms): 117 to 242 s each on 8 vCPUs (AMD EPYC, Intel Xeon).", "r²SCAN optical spectrum and HSE06 levels in our DFT code, 6 runs (98 to 102 atoms): 118 to 235 s each on 16 vCPUs (AMD EPYC)."]}